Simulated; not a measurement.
{"formula": "SrCaRhZn", "space_group": "R3m", "property": "orbital make-up of the electronic states", "method": {"name": "r²SCAN+rVV10, with Löwdin's projections of the states", "program": "our DFT code", "known_error": "In our tests on 61 crystals, our DFT code and VASP agreed within 0.05 eV on a centre and 1 point on a share nine times in ten, but another choice of orbitals often changes a share by 10 to 60% of itself, and typically moves a centre by 0.1 eV, or by 0.3 for an early metal's d and 0.7 for a metal's p."}, "notes": ["Our DFT code projects the states on free atoms' orbitals, made orthogonal by Löwdin's method, and our own script averages over energy, so counts and shares are approximate.", "A shell's centre is the mean energy of the middle 80% of its filled states, over all its element's atoms, and its marks are the means around their 10% and 90% points. Its count includes its share of the bonds, so a formally empty shell has one too.", "In our tests against measurement (in arXiv:1505.05245 and arXiv:2007.11150), r²SCAN put the d states of Zn and Cd 1.6 to 3.2 eV too high.", "Energies are from the Fermi level, and states are counted down to −12 eV, or −17 for Zn 3d. A shell may have gaps between its marks, so its centre is a mean and needn't be a level. Weight in a distant band can pull a mark far out, and the centre too.", "Densities of states are of both spins, and are converged to about 5%, except beside narrow peaks and in dips. Those at the Fermi level are averaged over about 0.1 eV, so beside a steep edge they take in its tail.", "The rest of the states lies in shells that aren't named, such as most elements' outer s, or in no orbital, as between the atoms. Most metals' empty p shells aren't projected on, so their neighbours' counts and shares take in part of that weight.", "The empty d shells of Sr and Ca are projected on for the shares, and not for the counts.", "The d shells of Sr and Ca are wide enough to take in part of the neighbours' states, so their weight at the Fermi level can be too high."], "structure": {"cell": {"a": 4.274, "c": 22.479}, "sites": [["Sr", "3a", 0, 0, 0], ["Ca", "3a", 0, 0, 0.1713], ["Rh", "3a", 0, 0, 0.424], ["Zn", "3a", 0, 0, 0.7586]], "relaxed_in": "r²SCAN+rVV10", "starting_structure": "a calculated one from the Alexandria database"}, "values": {"filled_shells": {"Rh 4d": {"electrons_per_atom": 9.0, "centre_eV": -1.98, "lower_mark_eV": -3.1, "upper_mark_eV": -1.2}, "Zn 3d": {"electrons_per_atom": 10.0, "centre_eV": -7.23, "lower_mark_eV": -7.3, "upper_mark_eV": -7.2}}, "states_at_the_fermi_level_per_eV_per_atom": 0.75, "mean_states_per_eV_per_atom_in_ranges_from_the_fermi_level": {"−1.5 to 0 eV": 0.55, "−0.3 to 0 eV": 0.61, "0 to 0.3 eV": 0.57, "0 to 1.5 eV": 0.76}, "shares_at_the_fermi_level_percent": {"Sr 4d": 26, "Rh 4d": 19, "Ca 3d": 16, "Zn 3d": 1, "the rest": 39}, "states_at_the_fermi_level_per_eV_per_atom_of_its_element": {"Sr 4d": 0.77, "Ca 3d": 0.47, "Rh 4d": 0.56, "Zn 3d": 0.018}}, "ground_state": {"method": "r²SCAN+rVV10", "program": "our DFT code", "energy_above_hull_meV_per_atom": 30, "magnetic_order": "none"}, "notes_on_the_results": {"notes": ["Within 1.5 eV of the Fermi level the density of states, per eV and atom and averaged over about 0.1 eV, is highest (1.23) at +1.15 eV. Within 1.5 eV of the Fermi level it is lowest (0.30) at −0.50 eV."]}, "run_times": {"this_property": ["Our DFT code, r²SCAN+rVV10 single point with density of states, 2 runs (4 atoms, 10×10×10 k-mesh, 18×18×18 k-mesh for the density of states): 27 to 30 s each on 16 vCPUs (AMD EPYC).", "Of these, the runs added for the analysis of the shells (methods run: r²SCAN+rVV10) used 8.0 vCPU-minutes.", "Of these, the runs added for the analysis of the Fermi level (methods run: r²SCAN+rVV10) used 7.2 vCPU-minutes.", "A calculation may also rest on runs that weren't added for it."]}}